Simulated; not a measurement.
{"material": "amorphous Si₇₄Mg₂₆ oxynitride with 16% N", "family": "silicate glasses and oxynitrides", "design": {"base": "Si", "second": "Mg", "second_percent": 26, "third": null, "third_percent": 0, "fourth": null, "fourth_percent": 0, "nitrogen": 16}, "nominal_atomic_percent": {"Mg": 9.96, "N": 9.87, "O": 51.83, "Si": 28.34}, "method": "One cell of this glass, which learned potentials quenched from the melt and DFT then relaxed. One cell's values scatter about the glass's. Springs kept the hot anions from pairing. So fast a quench leaves more disorder than a real glass has, and the composition may really crystallise or unmix. VASP then calculated the cells in r²SCAN+rVV10 at one k-point, without spin. A cell counts as relaxed if no force is over 0.15 eV/Å. A learned potential proposes how the ions follow a strain or a field, and directions in which it slides are pinned. That can leave one cell's modulus a fifth too high. The moduli are Voigt's averages, an upper bound. Neighbours are counted within 1.32 times the cation's usual distance to its three nearest anions, and their means are over the cations. The mean bond length averages each kind of bond's median. The formation energy is from the elements' crystals and molecules, whose runs had their own cutoff and k-meshes, with no correction. The electrons' responses are plain r²SCAN's. The spectrum is of independent electrons on a finer mesh, with the empty bands raised by HSE06's shift. Tauc's line is fitted where α is 30,000 to 200,000 per cm, and no gap is given where it ends well below the cells' lowest transitions. The index is at 633 nm, from ε∞ in a finite field, with that spectrum's dispersion.", "check_against_measurements": {"summary": "Against measurements on dense films and bulk glasses of oxides and oxynitrides, this method's mean error, and its root-mean-square error in a change, were: density 1% low and 5% (45 cases); Young's modulus 18% low and 21% (29 cases); index 1% high and 3% (34 cases); dielectric constant κ 3% low and 37% (76 cases); Tauc gap 13% low and 23% (31 cases, and 1 with no value). Over amorphous materials of all sorts, they were 1% high and 2% for 50 bond lengths, and 1% high and 13% for 53 coordination numbers. No formation energy or thermal conductivity was compared.", "properties": {"density": {"bar": "met", "least_change_taken_as_resolved": "12%"}, "Young's modulus": {"bar": "missed, with an error in a change of 21% (23% among films), against a bar of 11% and 64% for predicting no change", "least_change_taken_as_resolved": "26%"}, "refractive index": {"bar": "missed, with an error in a change of 4.1% among films, against a bar of 3.5% and 19% for predicting no change", "least_change_taken_as_resolved": "7%"}, "dielectric constant κ": {"bar": "missed, with an error in a change of 37% (45% among films), against a bar of 15% and 90% for predicting no change", "least_change_taken_as_resolved": "57%"}, "Tauc gap": {"bar": "missed, with an error in a change of 23%, against a bar of 9% and 39% for predicting no change", "least_change_taken_as_resolved": "26%"}, "mean bond length": {"bar": "missed, with an error in a change of 2.7% among films, against a bar of 2% and 22% for predicting no change", "least_change_taken_as_resolved": "4%"}, "mean coordination number": {"bar": "missed, with an error in a change of 13% (15% among films), against a bar of 10% and 69% for predicting no change", "least_change_taken_as_resolved": "17%"}}}, "atoms_in_the_cell": {"Mg": 10, "N": 10, "O": 51, "Si": 28}, "density_g_per_cm3": 2.601, "youngs_modulus_gpa": 97.194, "mean_coordination": 4.132, "mean_bond_length_angstrom": 1.757, "formation_energy_ev_per_atom": -2.624, "static_dielectric_constant": 6.037, "refractive_index": 1.609, "tauc_gap_ev": 5.857, "bulk_modulus_gpa": 63.663, "shear_modulus_gpa": 39.016, "electronic_dielectric_constant": 2.551, "hse06_gap_between_levels_at_gamma_ev": 5.176, "failures": [], "structure_from_the_learned_potential": {"cubic_cell_side_angstrom": 10.848, "positions_angstrom": {"Mg": [[3.157, 4.156, 4.887], [8.337, 9.562, 3.659], [10.535, 8.603, 2.265], [7.084, 1.444, 1.88], [0.669, 6.644, 4.237], [5.135, 2.401, 3.813], [5.449, 8.293, 5.563], [4.909, 8.594, 0.421], [6.288, 4.25, 6.036], [7.199, 2.645, 8.928]], "N": [[7.892, 5.353, 4.24], [2.066, 5.883, 5.595], [6.524, 9.855, 0.124], [7.498, 7.909, 4.546], [2.427, 1.272, 1.928], [10.697, 4.928, 7.546], [1.696, 7.998, 2.316], [3.747, 8.135, 4.351], [4.336, 0.594, 10.612], [3.916, 7.839, 9.647]], "O": [[0.941, 5.538, 2.2], [2.218, 3.916, 7.561], [2.42, 2.528, 10.447], [8.991, 8.667, 10.181], [8.24, 9.619, 7.877], [3.85, 7.677, 6.895], [3.316, 1.983, 4.518], [8.701, 3.007, 7.831], [0.509, 0.06, 6.013], [9.907, 6.665, 5.685], [5.607, 9.188, 7.539], [5.759, 6.57, 2.868], [9.038, 1.192, 5.335], [8.709, 9.199, 1.771], [4.387, 4.014, 6.41], [7.625, 5.373, 9.938], [10.655, 10.19, 8.722], [5.146, 1.226, 2.266], [2.061, 10.167, 3.88], [10.335, 9.544, 4.026], [0.407, 3.034, 1.216], [1.874, 6.526, 8.211], [5.782, 4.996, 0.935], [6.974, 7.405, 0.604], [6.285, 4.191, 8.072], [2.236, 0.557, 8.767], [3.543, 6.06, 1.751], [3.843, 5.131, 9.08], [0.57, 0.709, 10.791], [10.028, 7.651, 8.058], [4.208, 2.464, 8.586], [0.094, 2.107, 8.645], [8.368, 5.295, 1.564], [7.391, 0.398, 3.567], [3.856, 9.712, 1.923], [0.041, 2.736, 6.166], [1.357, 8.366, 5.601], [8.145, 5.888, 7.403], [0.529, 1.453, 3.916], [6.825, 10.82, 6.046], [6.034, 6.871, 8.376], [6.404, 0.596, 8.629], [5.692, 6.199, 5.541], [6.93, 1.752, 10.75], [1.751, 3.524, 3.41], [4.59, 4.234, 3.372], [7.462, 3.091, 2.706], [9.948, 4.028, 3.254], [9.881, 7.045, 3.256], [6.555, 2.429, 5.208], [1.889, 6.39, 10.752]], "Si": [[2.812, 7.475, 5.623], [10.629, 1.382, 5.362], [4.882, 5.342, 2.26], [8.841, 6.825, 4.446], [2.029, 6.551, 1.505], [7.83, 8.849, 0.467], [2.907, 6.459, 9.471], [6.823, 10.284, 7.557], [3.84, 3.928, 7.917], [7.456, 1.117, 5.017], [2.08, 1.853, 3.526], [9.693, 6.27, 7.272], [8.37, 4.355, 2.921], [6.068, 0.452, 10.291], [3.321, 1.514, 9.54], [0.825, 9.763, 4.899], [9.516, 9.04, 8.702], [6.97, 5.579, 8.473], [2.897, 8.942, 3.124], [0.637, 0.67, 9.137], [0.5, 4.012, 2.489], [4.794, 7.889, 8.231], [7.185, 5.767, 0.593], [6.573, 6.462, 4.25], [1.41, 1.884, 0.688], [10.252, 3.205, 7.612], [1.498, 5.321, 7.178], [3.94, 0.528, 1.493]]}}, "structure_relaxed_by_dft": {"cubic_cell_side_angstrom": 10.822, "positions_angstrom": {"Mg": [[3.156, 4.131, 4.87], [8.318, 9.537, 3.667], [10.503, 8.59, 2.259], [7.073, 1.435, 1.871], [0.664, 6.629, 4.227], [5.125, 2.383, 3.81], [5.444, 8.294, 5.552], [4.907, 8.554, 0.429], [6.298, 4.242, 6.031], [7.169, 2.644, 8.918]], "N": [[7.867, 5.336, 4.246], [2.071, 5.861, 5.573], [6.499, 9.829, 0.118], [7.471, 7.89, 4.556], [2.423, 1.27, 1.911], [10.67, 4.91, 7.53], [1.686, 7.983, 2.318], [3.75, 8.118, 4.339], [4.32, 0.602, 10.581], [3.888, 7.829, 9.635]], "O": [[0.946, 5.527, 2.213], [2.229, 3.901, 7.54], [2.407, 2.538, 10.408], [8.967, 8.65, 10.158], [8.221, 9.602, 7.849], [3.85, 7.66, 6.881], [3.311, 1.959, 4.514], [8.65, 3.007, 7.782], [0.528, 0.071, 6.008], [9.892, 6.646, 5.665], [5.583, 9.182, 7.538], [5.755, 6.546, 2.858], [9.021, 1.171, 5.338], [8.679, 9.188, 1.777], [4.395, 3.989, 6.375], [7.638, 5.37, 9.91], [10.636, 10.15, 8.691], [5.142, 1.209, 2.265], [2.06, 10.151, 3.871], [10.309, 9.51, 4.033], [0.402, 3.037, 1.214], [1.861, 6.511, 8.182], [5.77, 4.98, 0.915], [6.958, 7.386, 0.608], [6.235, 4.193, 8.078], [2.23, 0.564, 8.729], [3.538, 6.058, 1.741], [3.839, 5.128, 9.058], [0.556, 0.713, 10.756], [9.99, 7.622, 8.036], [4.222, 2.461, 8.565], [0.069, 2.094, 8.604], [8.359, 5.269, 1.565], [7.376, 0.398, 3.556], [3.855, 9.68, 1.912], [0.041, 2.746, 6.132], [1.365, 8.341, 5.59], [8.105, 5.857, 7.357], [0.518, 1.441, 3.889], [6.8, 10.788, 6.024], [6.035, 6.883, 8.381], [6.394, 0.613, 8.606], [5.657, 6.181, 5.541], [6.916, 1.755, 10.728], [1.754, 3.503, 3.41], [4.579, 4.21, 3.352], [7.447, 3.075, 2.71], [9.929, 4.022, 3.276], [9.85, 7.028, 3.238], [6.546, 2.431, 5.204], [1.864, 6.364, 10.726]], "Si": [[2.82, 7.446, 5.606], [10.609, 1.381, 5.344], [4.871, 5.324, 2.245], [8.814, 6.814, 4.435], [2.019, 6.543, 1.502], [7.806, 8.833, 0.469], [2.887, 6.449, 9.448], [6.801, 10.269, 7.54], [3.858, 3.924, 7.89], [7.441, 1.116, 5.005], [2.079, 1.827, 3.515], [9.66, 6.242, 7.248], [8.352, 4.342, 2.932], [6.048, 0.457, 10.266], [3.316, 1.519, 9.507], [0.83, 9.738, 4.898], [9.489, 9.012, 8.678], [6.949, 5.577, 8.459], [2.896, 8.922, 3.117], [0.63, 0.666, 9.102], [0.501, 4.002, 2.498], [4.774, 7.879, 8.224], [7.179, 5.75, 0.592], [6.547, 6.446, 4.256], [1.402, 1.886, 0.68], [10.209, 3.202, 7.578], [1.5, 5.299, 7.148], [3.934, 0.523, 1.481]]}}, "run_times": ["melt and quench on the learned potential PET-MAD-S 1.6 (with VASP's single points, to correct its pressure), 6 runs (99 to 102 atoms): 6,532 to 6,983 s each on 4 vCPUs (AMD EPYC).", "r²SCAN+rVV10 relaxation in VASP, 6 runs (99 to 102 atoms): 187 to 717 s each on 16 vCPUs (AMD EPYC, Intel Xeon).", "r²SCAN response to a field in VASP, 3 runs (99 to 102 atoms): 764 to 1,174 s each on 16 vCPUs (AMD EPYC, Intel Xeon).", "r²SCAN response to a field in VASP (again, by damped steps, as the Born charges had missed their sum rule) (102 atoms): 1,306 s on 16 vCPUs (Intel Xeon).", "r²SCAN+rVV10 force constants in VASP, 3 runs (99 to 102 atoms): 406 to 900 s each on 16 vCPUs (AMD EPYC, Intel Xeon).", "r²SCAN+rVV10 elastic constants in VASP, 5 runs (99 to 102 atoms): 691 to 1,550 s each on 16 vCPUs (AMD EPYC, Intel Xeon).", "HSE06 levels in VASP, 3 runs (99 to 102 atoms): 106 to 259 s each on 16 vCPUs (AMD EPYC, Intel Xeon).", "r²SCAN optical spectrum in VASP, 3 runs (99 to 102 atoms): 341 to 477 s each on 16 vCPUs (AMD EPYC, Intel Xeon)."]}